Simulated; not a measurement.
{"formula": "AlTaO4", "space_group": "I4_1md", "property": "point defect", "of": {"defect": "Al vacancy"}, "method": {"name": "r²SCAN supercell at one k-point, searched from several starting structures in PBEsol, corrected for its size, and set against HSE06's band edges", "program": "VASP 6.6.1, with our DFT code for the band edges and the permittivity, and pydefect 0.10.1 for the correction", "known_error": "This sort of defect wasn't checked systematically, but donors' levels deeper than 0.1 eV were 0.4 eV from measured ones on average, and anion vacancies' 0.6 eV, and localised holes were up to 0.8 eV too deep; formation energies were 0.5 eV off for Schottky and Frenkel pairs, nearly all in halides, and a like calculation of neutral oxygen vacancies was 0.8 eV off."}, "notes": ["Charges from +3 to −3 were calculated, in a supercell of 96 atoms whose images lie 10.9 Å apart. There, at one mean-value k-point, away from Γ, VASP relaxed 41 defect structures with PBEsol, and then, with r²SCAN, the best at each charge that the defect held. A relaxation stops, often at its first step in the second functional, once it is predicted to gain under 4 meV more in the first or 8 meV in the second, and that gain is counted. One that runs out of steps may have up to 50 meV left. The size correction (after Kumagai and Oba) uses a static permittivity of 18 to 35 by axis.", "At a charge of −1 or above, the vacancy's holes can bond the anions around it in many ways. So further starting structures brought those anions together, or moved one towards the empty site. The most promising new structures, if any, were also relaxed in r²SCAN, and count where it finds them clearly lower. A still lower one isn't ruled out.", "The remaining notes are on the crystal's structure and ground state.", "In a wide-gap oxide of Ti, V, Nb, Ta, Mo or W, the gap in r²SCAN is typically 0 to 15% below the measured edge of absorption, by our tests."], "caution": "Some of these results are doubtful; see the notes after them.", "values": {"host_band_gap_eV": 4.28, "stable_charges": null, "transition_levels": [{"charges": "+2/0", "above_valence_band_eV": 0.67, "below_conduction_band_eV": 3.61}, {"charges": "0/-1", "above_valence_band_eV": null, "below_conduction_band_eV": null}, {"charges": "-1/-2", "above_valence_band_eV": null, "below_conduction_band_eV": null}, {"charges": "-2/-3", "above_valence_band_eV": 1.01, "below_conduction_band_eV": 3.27, "kind": "hole localised at the defect"}], "formation_energy_with_fermi_level_at_valence_band_top_eV": {"+3": 4.8, "+2": 4.6, "+1": 5.36, "0": 5.94, "-1": null, "-2": 7.6, "-3": 8.61}, "formation_energy_with_fermi_level_in_mid_gap_eV": 2.2, "growth_for_these_energies": {"favours_the_defect": "most", "chemical_potentials_from_elements_at_0_K_eV": {"Al": -6.62}, "in_equilibrium_with": ["the phases into which the crystal would decompose, in its place", "O₂ gas at 1000 K and 1 bar", "solid Al₂O₃ from the Materials Project"]}, "opposite_growth": {"chemical_potentials_from_elements_at_0_K_eV": {"Al": -1.92}, "in_equilibrium_with": ["the phases into which the crystal would decompose, in its place", "solid Al₂O₃ from the Materials Project", "solid Ta₂O₅ (structure by analogy)", "solid Al₂Ta₆O₁₁ from our own calculations"], "adds_to_formation_energy_eV": 4.7}, "unpaired_electrons": {"+2": 1, "0": 1, "-1": 0, "-2": 1, "-3": 0}}, "structure": {"cell": {"a": 6.468, "c": 5.914}, "sites": [["Al", "4a", 0, 0, 0], ["Ta", "4a", 0, 0, 0.4895], ["O", "8b", 0, 0.1941, 0.7623], ["O", "8b", 0, 0.1997, 0.2486]], "relaxed_in": "r²SCAN", "starting_structure": "a calculated one from the Alexandria database"}, "ground_state": {"method": "r²SCAN", "program": "our DFT code", "energy_above_hull_meV_per_atom": 42, "magnetic_order": "none"}, "notes_on_the_results": {"notes": ["Aligned by the mean electrostatic potential, HSE06's valence-band top lies 0.77 eV below r²SCAN's, and its conduction-band bottom 0.31 eV above r²SCAN's, whose gap is 3.19 eV with the supercell's settings. These values leave out spin–orbit coupling, which narrows the ground state's gap by 0.03 eV. Unless it is said below, a deep level stays put while those edges move, so its depth changes by that edge's shift.", "The level (+2/0) takes more than one electron at once, but there the charge +1 lies 0.09 eV higher, so near that a negative U isn't shown. At the level (−2/−3) the hole is localised on a single O (one with 2 Al and 1 Ta neighbours). Its energy is taken from the orbital that it empties, in the distorted cell with that orbital filled, since r²SCAN would spread it out, and moves with the valence-band top from r²SCAN to HSE06.", "At a charge of −3, its 6 nearest O (at first 1.88 to 1.96 Å away) move about 0.2 Å outwards. At a charge of 0, with one unpaired electron and 83% of the atoms' spin on two O, one O atom nearby moves 1.2 Å, and then has 1 O at 1.35 Å. At a charge of +2, with one unpaired electron and 84% of the atoms' spin on three O, one O atom nearby moves 1.6 Å towards the site, and then has 2 O at 1.35 to 1.38 Å. At a charge of −2 the defect has the localised hole. 75% of its orbital is on one O, with 10% on another O nearby. The first O's 2 bonds to Al, of 1.92 to 1.95 Å, lengthen by between 0.02 and 0.07 Å, and its bond to Ta, of 1.94 Å, lengthens by 0.25 Å.", "At a charge of +3 it or the atoms near it can rearrange, but the best such structure that was found misses being stable by 0.20 eV where it comes nearest: one O atom nearby moves 1.8 Å, into the empty site, and then has 2 O at 1.37 to 1.45 Å, while one other O atom moves 1.2 Å, and 4 atoms have between them formed 3 O–O bonds of 1.37 to 1.49 Å.", "These energies put the crystal 14 meV per atom above its competing phases of other formulas, which is within the functional's error, so it is taken as level with them, which narrows the chemical potentials' range or fixes them.", "The following capture's numbers are only for information, and aren't settled, since the energy of one of its two charges isn't. At a charge of 0 the defect can capture an electron from the conduction-band bottom, which frees 3.15 eV. The atoms then move, by 3.8 amu^½ Å in mass-weighted distance, and give 1.65 eV to phonons, so the emission peaks at 1.49 eV. Of that relaxation, 0.39 eV is the correction for the cell's size, mostly for the ions' polarisation beyond it. The motion and its forces are only those within the cell. By the forces that set off that motion, the phonons' mean energy is 74 meV, and so the Huang–Rhys factor is 22. That makes the band 0.82 eV wide at half its height in the cold, and 0.87 eV at 300 K. The two states' parabolas cross 0.34 eV up, which is the classical barrier to capture without light. Any error in HSE06's gap passes into these energies. This capture is at the level (0/−1), 1.13 eV above the valence-band top and 3.15 eV below the conduction-band bottom. That isn't among the levels above, since the state at a charge of −1 misses being stable by 0.30 eV where it comes nearest. In that state, one O atom nearby moves 1.2 Å, and then has 1 O at 1.48 Å.", "The closed shell at a charge of −1 came out unstable beside a stable open one, from whose structure it wasn't started. So a lower form or spin of it may have been missed, and its energy and levels aren't settled. By this method a hole also traps itself in the perfect crystal, by 0.43 eV, so no more than the rest of its depth binds it to the defect.", "These numbers aren't settled, and are only for information. The charges that came out stable are +2, 0, −2 and −3. With the Fermi level at the valence-band top, the formation energy came out at 7.07 eV at a charge of −1. Counted from the valence-band top, the runs put the level (0/−2) at 0.83 eV.", "O₂ is taken as no richer than at 1000 K and 1 bar, and all else is at 0 K. With the Fermi level less than 1.41 eV below the conduction-band bottom its energy is below zero, so it would form until it had pushed the Fermi level back.", "The level (+2/0) lies inside r²SCAN's own valence band, and would leave the gap if it moved with that edge to HSE06's. Only the nearest neighbours are listed, so longer bonds may be left out. In such a compound of Ta, HSE06's gap may be too wide as well as too narrow, and the levels' depths err with it. The edges' error also passes into the formation energies of charged states, and of those with a shallow or localised carrier.", "The remaining notes are on the crystal's structure and ground state.", "The crystal lies 42 meV per atom above another structure of this formula, a measured one (COD 9004254) in space group Pbcn."]}, "run_times": {"this_property": ["Our DFT code, r²SCAN single point (12 atoms, 72 k-points): 15 s on 4 vCPUs (Intel Xeon).", "Our DFT code, HSE06 single point (12 atoms, 45 k-points): 11 s on 16 vCPUs (AMD EPYC).", "Our DFT code, r²SCAN single point with band energies (12 atoms, 192 k-points, bands at 4 k-points): 7 s on 4 vCPUs (Intel Xeon).", "Our DFT code, r²SCAN DFPT Γ-point phonons, permittivity and Born charges with their ground state (12 atoms, 72 k-points, further k-points of its own for the field's response): 22 s on 16 vCPUs (AMD EPYC).", "pydefect, finite-size charge corrections, 54 runs: 2 to 4 s each on 4 vCPUs (AMD EPYC), summing to 2.5 min.", "Its runs, timed or not, include those on the perfect crystal, and any on an element, but not those behind its hull of competing phases."]}}